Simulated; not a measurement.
{"formula": "Sc6CoRu", "space_group": "I4/mmm", "property": "magnetic moments under pressure", "method": {"name": "r²SCAN, from cells of slightly less and more volume with the shape and atoms relaxed, at 0 K", "program": "dft", "known_error": "In our tests of r²SCAN on three strongly magnetic metals, the net moment's fall with pressure was within 12% of the measured one in two of them, but three times too small in YFe₂, and in 29 crystals whose d ln m/d ln V was 1 or more, another meta-GGA found no magnetic order in half, and typically differed by a factor of two in the rest."}, "notes": ["The remaining notes are on the crystal's structure and ground state.", "r²SCAN puts the magnetic metals Cr, Fe and Co too low in energy beside many of their compounds, so one that has been made can seem unstable, most of all where that element is among its competing phases.", "r²SCAN can give a metal moments that are too large, or that the real one lacks, and can choose the wrong order."], "values": {"log_moment_slope_with_log_volume": 0.37, "hydrostatic_bulk_modulus_GPa": 72.8}, "structure": {"cell": {"a": 4.588, "c": 15.771}, "sites": [["Sc", "4e", 0, 0, 0.2518], ["Sc", "8g", 0, 0.5, 0.0958], ["Co", "2a", 0, 0, 0], ["Ru", "2b", 0, 0, 0.5]], "relaxed_in": "r²SCAN", "starting_structure": "a calculated one from the Alexandria database"}, "ground_state": {"method": "r²SCAN", "program": "dft", "energy_above_hull_meV_per_atom": 33, "magnetic_order": "ferromagnetic"}, "notes_on_the_results": {"notes": ["With 2% less and more volume (steps of 0.02 in ln V), and the shape and atoms relaxed, in the same magnetic order, the pressure changes by +1.51 and −1.40 GPa, which is a bulk modulus of 72.8 GPa. Each 1% of volume changes a by 0.24% and c by 0.51%.", "The integral of the spin density's size, which is 0.64 μB per atom, changes by −0.73% when squeezed and by +0.75% when stretched, so d ln m/d ln V is 0.37. The net moment changes by +0.028 and −0.027 μB per formula unit."]}, "run_times": {"this_property": ["r²SCAN relaxation in a fixed cell, 5 runs (8 atoms, 512 k-points, spin-polarised): from 7 s (1 step) to 46 s (3 steps) on 16 vCPUs, summing to 2.2 min."]}}